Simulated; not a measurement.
{"formula": "Bi6ZnO7(PO4)2", "space_group": "C2", "property": "point defect", "of": {"defect": "interstitial O"}, "method": {"name": "HSE06 supercell at one k-point, with the atoms held where r²SCAN left them after a search in PBEsol, and corrected for its size", "program": "VASP 6.6.1, with our DFT code for the band gap and the permittivities, and pydefect 0.10.1 for the correction", "known_error": "This sort of defect wasn't checked systematically, but donors' levels deeper than 0.1 eV were 0.3 eV from measured ones on average, and anion vacancies' 0.5 eV."}, "notes": ["Charges from +4 to −2 were calculated, in a supercell of 144 atoms whose images lie 11.2 Å apart. There, at one mean-value k-point, away from Γ, VASP relaxed 23 defect structures with PBEsol, and then, with r²SCAN, the best at each charge that the defect held. A relaxation stops, often at its first step in the second functional, once it is predicted to gain under 4 meV more in the first or 8 meV in the second, and that gain is counted. One that runs out of steps may have up to 50 meV left. The size correction (after Kumagai and Oba) uses a static permittivity of 20 to 38 by axis.", "Each charge's spin was chosen at a k-point that splits degenerate levels, and in PBEsol unless another came close there, so a higher one may be the true one. Only its likeliest places were calculated, so a lower one may have been missed. Only the nearest neighbours are listed, so longer bonds may be left out.", "In such a compound of Bi, HSE06's gap may be too wide as well as too narrow, and the levels' depths err with it.", "The remaining notes are on the crystal's structure and ground state.", "With spin–orbit coupling a gap in r²SCAN is usually too narrow, so it needn't be nearer the real one than the gap without."], "caution": "Some of these results are doubtful; see the notes after them.", "values": {"host_band_gap_eV": 4.06, "stable_charges": [3, 2, 0, -2], "further_charges_may_be_stable": true, "transition_levels": [{"charges": "+3/+2", "above_valence_band_eV": 0.69, "below_conduction_band_eV": 3.37}, {"charges": "+2/0", "above_valence_band_eV": 1.02, "below_conduction_band_eV": 3.03}, {"charges": "0/-2", "above_valence_band_eV": 1.56, "below_conduction_band_eV": 2.5}]}, "structure": {"cell": {"a": 15.232, "b": 5.456, "c": 17.123, "beta": 104.6}, "sites": [["Bi", "4c", 0.0219, 0, 0.4039], ["Bi", "4c", 0.0278, 0.543, 0.7444], ["Bi", "4c", 0.0709, 1.0072, 0.924], ["Bi", "4c", 0.0958, 0.5032, 0.0881], ["Bi", "4c", 0.1429, 0.0201, 0.244], ["Bi", "4c", 0.2083, 0.4855, 0.3904], ["Zn", "4c", 0.1893, 0.9761, 0.77], ["P", "4c", 0.1389, 0.4371, 0.5754], ["P", "4c", 0.2163, 0.4667, 0.8979], ["O", "2a", 0, 0.26, 0], ["O", "2a", 0, 0.7502, 0], ["O", "4c", 0.0229, 0.7373, 0.1612], ["O", "4c", 0.0327, 0.2333, 0.1595], ["O", "4c", 0.0516, 0.3837, 0.6044], ["O", "4c", 0.0688, 0.911, 0.7099], ["O", "4c", 0.0924, 0.7201, 0.3375], ["O", "4c", 0.0944, 0.2102, 0.3365], ["O", "4c", 0.1409, 0.2719, 0.5026], ["O", "4c", 0.1438, 0.7087, 0.5553], ["O", "4c", 0.1754, 0.6945, 0.8462], ["O", "4c", 0.176, 0.4502, 0.9706], ["O", "4c", 0.1808, 0.2386, 0.8438], ["O", "4c", 0.1795, -0.0239, 0.0835], ["O", "4c", 0.2063, 0.4034, 0.2646], ["O", "4c", 0.2222, 0.3598, 0.6449]], "relaxed_in": "r²SCAN", "starting_structure": "a calculated one from the Materials Project"}, "ground_state": {"method": "r²SCAN", "program": "our DFT code", "energy_above_hull_meV_per_atom": 0, "magnetic_order": "none"}, "notes_on_the_results": {"notes": ["VASP then ran HSE06 on seven of the defect's structures and on the perfect cell, with the atoms held. Those are the states that were stable in r²SCAN or might become so, and the hybrid hasn't tested any other charge. The valence-band top is the perfect cell's highest level, moved by r²SCAN's step from its k-point to the true top, and the gap of 4.1 eV is HSE06's by our DFT code. These values leave out spin–orbit coupling, which narrows the ground state's gap by 0.39 eV.", "As the Fermi level rises through the gap, the defect's charge goes from +3 to +2, then 0, then −2. (+3/+2) lies 0.69 eV above the valence-band top and 3.37 eV below the conduction-band bottom. (+2/0) lies 1.02 eV above the valence-band top and 3.03 eV below the conduction-band bottom. It takes more than one electron at once, but there the charge +1 lies 0.10 eV higher, so near that a negative U isn't shown. (0/−2) lies 1.56 eV above the valence-band top and 2.50 eV below the conduction-band bottom. It takes more than one electron at once (negative U), and there the charge −1 lies 0.37 eV higher.", "Counting from the valence-band top, the study from r²SCAN's energies, in the same gap, has (+3/+2) at 0.71 eV; (+2/+1) at 0.87 eV; (+1/0) at 1.02 eV; (0/−2) at 1.42 eV.", "At a charge of −2, it has 3 Bi at 2.11 to 2.53 Å, and one O atom has moved 1.6 Å away from it. At a charge of 0, it has 1 O at 1.46 Å. At a charge of +2, it has 2 O at 1.44 to 1.49 Å. At a charge of +3, with one unpaired electron and 87% of the atoms' spin on three O, it has 2 O at 1.35 to 1.39 Å, and 2 Bi atoms have moved 0.6 to 0.8 Å away from it.", "At a charge of +3, HSE06 leaves a force of 1.6 eV/Å, net of any in the perfect cell, on an atom, so that state might gain up to some tenths of an eV by relaxing.", "The remaining notes are on the crystal's structure and ground state.", "The ground state's band edges weren't searched for again with spin–orbit coupling, so its gap with that may be too wide.", "Without spin–orbit coupling, a wide gap in r²SCAN of an oxide of Bi is typically within about 10% of the measured edge of absorption."]}, "run_times": {"this_property": ["Our DFT code, r²SCAN single point, 2 runs (48 atoms): 20 s (25 k-points) and 49 s (80 k-points) on 16 vCPUs (AMD EPYC).", "Our DFT code, HSE06 single point with band energies (48 atoms, 12 k-points, bands at 5 k-points): 7.1 min on 32 vCPUs (AMD EPYC).", "Our DFT code, r²SCAN single point with band energies (48 atoms, 36 k-points, bands at 4 k-points): 28 s on 16 vCPUs (AMD EPYC).", "Our DFT code, r²SCAN DFPT Γ-point phonons, permittivity and Born charges with their ground state (48 atoms, 25 k-points, further k-points of its own for the field's response): 9.5 min on 16 vCPUs (AMD EPYC).", "pydefect, finite-size charge corrections, 40 runs: 2 to 17 s each on 4 vCPUs (AMD EPYC), summing to 2.6 min.", "Its runs, timed or not, include those on the perfect crystal, and the semilocal search for the defect's structures."]}}